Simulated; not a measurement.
{"formula": "KO2", "space_group": "I4/mmm", "property": "relaxed structure and ground state", "method": {"name": "SCAN", "program": "VASP 6.6.1", "in_general": "The crystal is relaxed with density functional theory in VASP, a plane-wave PAW code, using SCAN, a meta-GGA functional, with spin. DFT starts from a learned potential's guess (PET-MAD or PET-OMat) where that lies near the starting structure, and from the starting structure too where the guess goes far. A few collinear magnetic orders are tried wherever a moment survives, and the relaxation keeps the starting symmetry unless such an order lowers it. All this is at 0 K, for perfectly ordered crystals, without zero-point energy, spin–orbit coupling, a Hubbard U or long-range dispersion forces. VASP gives the energies, forces and stresses, and our own optimiser moves the atoms and the cell, with the stress corrected for the finite cutoff.", "caveats": ["The ground state's runs didn't search the filling of the open d or f shell, so a state of lower energy, perhaps with a gap, may have been missed."]}, "values": {"volume_Å3_per_atom": 16.23, "density_g_per_cm3": 2.42, "formation_energy_eV_per_atom": -0.954, "band_gap_eV": 0.0, "magnetic_order": "ferromagnetic", "net_spin_moment_μB_per_formula_unit": 1.0, "largest_atomic_spin_moment_μB": 0.34}, "structure": {"cell": {"a": 3.842, "c": 6.596}, "sites": [["K", "2a", 0, 0, 0], ["O", "4e", 0, 0, 0.3985]], "relaxed_in": "SCAN", "starting_structure": "a measured one from the Crystallography Open Database", "before_relaxation": {"space_group": "I4/mmm", "cell": {"a": 4.033, "c": 6.699}, "sites": [["K", "2a", 0, 0, 0], ["O", "4e", 0, 0, 0.4045]]}}, "measured": ["Measured at an unlisted temperature: a = 4.033 Å and c = 6.699 Å (Abrahams and Kalnajs, Acta Crystallographica 8, 503, 1955; COD 2310803). The relaxed volume is 10.6% smaller. In the measured cell, the relaxed fractional coordinates put every atom within 0.04 Å of its measured place. One O atom's nearest O in the measured crystal lies at 1.28 Å, and in the relaxed one those two lie 1.34 Å apart. Either the calculation or the measurement may be at fault, since published coordinates are often much less sure than the cell."], "notes_on_the_results": {"notes": ["Relaxed KO₂: space group I4/mmm, 3 atoms in the primitive cell, 16.23 Å³ per atom, 2.42 g/cm³", "Neighbours: K has 10 O (2 at 2.63 and 8 at 2.80 Å). O has 1 O at 1.34 Å and 5 K (1 at 2.63 and 4 at 2.80 Å). The shortest K–K distance is 3.84 Å.", "Formation energy: −0.954 eV per atom, from bcc K (space group Im-3m) and O₂ molecules.", "Magnetism: ferromagnetic, with a net moment of 1.00 μB per formula unit (μ₀M = 0.239 T). The moments within atomic spheres, whose radii are about 0.4 of each atom's shortest bond and so grow with it, are O 0.34 μB.", "This is the lowest state found from six collinear starts. On the structure relaxed from parallel spins, rougher runs with fewer k-points give the states these energies in meV per O, by the share of O–O pairs that are opposed: parallel, 0; half at 3.35 Å and all at 3.84 Å, +8.1; 1/4 at 3.35 Å and half at 3.84 Å, +16.2; half at 3.35 Å and half at 3.84 Å, +26. With each relaxed and with the full k-points, the best other state lies 5.6 meV per O higher. The list leaves out further states, from +56 up.", "Band gap (SCAN): none, so it is a metal. The density of states at the Fermi level, averaged over about 0.1 eV, is 0.69 per eV per atom. Its spin polarisation is 100%, in favour of the minority spin. It is a half-metal: the majority spin has a gap of 5.88 eV, with the Fermi level 1.16 eV above the gap's lower edge. But its O₂ or O₃ groups have unpaired electrons, which SCAN spreads into a band. The superoxides of K, Rb and Cs are really insulators (Kováčik et al., 2012, arXiv:1206.1423), and this crystal may well be one too."]}, "run_times": {"this_calculation": ["VASP, SCAN single point, 7 runs (light settings): from 22 s (3 atoms, 256 k-points) to 9.1 min (12 atoms, 64 k-points, spin-polarised) on 4 vCPUs (AMD EPYC), summing to 17 min.", "VASP, SCAN single point (6 atoms, 1,152 k-points, spin-polarised): 4.6 min on 16 vCPUs (AMD EPYC).", "The learned potential PET-OMat, finite-difference Hessian to precondition DFT's relaxation, 3 runs: from 11 s to 13 s (both of those: 3 atoms) on 4 vCPUs, summing to 35 s.", "VASP, SCAN relaxation, 2 runs (spin-polarised): 2.6 min (3 atoms, 432 k-points, 3 steps) and 7.0 min (6 atoms, 108 k-points, 5 steps) on 4 vCPUs (AMD EPYC).", "VASP, SCAN relaxation (3 atoms, 2,304 k-points, spin-polarised, 3 steps): 2.8 min on 16 vCPUs (AMD EPYC).", "VASP, SCAN single point with band energies (3 atoms, 2,304 k-points, bands at 223 k-points, spin-polarised): 3.5 min on 16 vCPUs (AMD EPYC).", "Together these used 4.7 vCPU-hours."]}}